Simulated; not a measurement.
{"film": "amorphous In–Ga oxide (In:Ga = 1:5)", "defect": "one added H", "method": "Plane-wave PAW DFT in VASP 6.6.1, with the potentials In_d, Ga_d_GW, Zn, O and H, at 450 eV, in a periodic amorphous cell of about 72 metal atoms, made self-consistent at the one k-point (¼, ¼, ¼). Each run begins with a rough one in PBEsol, which in a charged cell gives a BRMIX warning, as it starts from neutral atoms. Every run is a single point at a structure that r²SCAN relaxed in our DFT code, in a cell that a learned potential had quenched. A defect's structure is a minimum from a search about one site. It needn't be the lowest there, nor its charge the stable one. The cell has one defect for about 100 O, and a uniform background cancels any charge. Its O are matched to the perfect film's by the least movement, which also names any vacant site, and a distance from the defect is from the nearest of that site and its H. r²SCAN and LAK are meta-GGAs, and HSE06 is a screened hybrid. A quadrupole coupling, as NMR sees it, is C_Q = eQV_zz/h, where V_zz is the largest principal value in size of the electric field gradient at the nucleus, with the atoms at rest and no spin. η is that tensor's asymmetry, from 0 to 1, and near 1 the sign of C_Q means little. Q is 2.85783 for ²H, −25.58 for ¹⁷O, 772 for ¹¹⁵In, 107 for ⁷¹Ga and 122 for ⁶⁷Zn, in mb (Pyykkö, Mol. Phys. 116, 1328, 2018), the last good to 8%. The cores are frozen, so their polarisation is left out. The atoms described are any H, any hydroxyl's O, the nearest metal to any H on metal and, where electrons are trapped, the nearby metal or pair of metals whose spheres gain most s electrons in r²SCAN. Beside an H, those must also match the metals that hold the electrons in our DFT code. If that leaves no O or no metal, the most changed one is added, which is that within 4 Å whose 1s level the defect moves most, up or down. In, Ga and Zn count as bonded to O within 2.65, 2.35 and 2.5 Å, and to H within 2.45, 2.2 and 2.25, and H to O within 1.3.", "film's_making": "The film is modelled by 8 cubic, periodic and stoichiometric cells of 180 atoms, with no surface and no hydrogen of their own. A learned potential cooled each from a melt, at 10 K/ps from 1,900 to 700 K, at no pressure. r²SCAN relaxed the cells to zero pressure, though a cube keeps a shear stress of about 1 GPa, and aged them: it put a vacancy (neutral, and +2) or a proton at each O, or a hydride beside each metal atom, relaxed, undid that and relaxed again, and kept any form that was over 0.04 eV lower with no O–O or metal–metal bond. A wider search can still find lower ones. A sputtered or ALD film isn't made so, and its structure may differ.", "known_errors": "Against PySCF's r²SCAN with all electrons in 11 small molecules, the gradients at In, Ga and Zn were on average 10 to 12% too small with the usual potentials, and 2 to 4% with semicore ones, which free the next s and p shells. With either they were about 4% too small at O, and 3% too large at H. In four cells of amorphous InGaZnO₄, semicore potentials raised In's by 10%, Ga's by 9% and Zn's by 4%. No value here is corrected for that. In five defects' cells with the usual potentials, a cutoff of 600 eV or four k-points moved an element's in r²SCAN by under 1% on average. No larger cell was tried, and no second code has repeated a film.", "lab_check": "Against seven measured couplings of Zn, Ga and O in crystalline oxides and hydroxides, r²SCAN's median miss was 20%, which misses our bar of 15%, LAK's 20% and HSE06's 18%. r²SCAN's were 20 to 26% too small at three Ga, 43% at the one Zn, and up to 17% too large at three O. With semicore potentials, which we tried afterwards, its median miss was 18%. We found none at In or H, or in a film.", "series": "Quadrupole couplings: added H atoms in amorphous In–Ga oxide (In:Ga = 1:5)", "cell": {"name": "cell 5, site 147", "atoms_with_no_defect": "In12 Ga60 O108", "side_Å": 12.96, "film's_density_g/cm³": 5.5}, "charge": "+1", "hydrogen_is": "a hydroxyl", "atoms_within_4_Å_of_the_defect_or_described_below,_by_their_numbers_in_this_cell,_xyz_in_Å": "H 180: 0.00 0.00 0.00; O 144: 0.49 0.66 0.64; O 87: -0.31 -0.78 -1.16; Ga 71: 1.98 1.05 -0.42; Ga 47: 0.84 0.22 2.44; O 95: -0.38 -1.41 2.23; Ga 64: 0.50 -2.43 -1.22; Ga 36: -2.18 -1.30 1.22; Ga 15: -1.32 -0.02 -2.52; O 86: -2.35 2.12 0.27; O 122: 2.11 0.99 -2.24; O 89: 3.25 -0.14 0.17; O 130: -2.29 0.23 2.34; O 147: -3.22 -0.75 -0.26; O 78: -1.50 -2.96 0.51; Ga 35: -1.86 2.03 2.04; O 176: 2.07 2.83 0.07; O 100: -2.30 1.50 -2.21; O 115: 1.07 -3.45 0.23; O 110: 2.18 -2.13 -2.03; O 91: -0.15 3.08 -2.00; O 111: 2.04 1.71 2.59; Ga 53: 0.14 -3.23 1.86; Ga 29: -1.68 3.22 -1.02; O 141: 0.00 0.22 -3.87; O 103: 2.23 -0.83 3.06; Ga 23: 1.33 3.21 1.75; O 155: -0.40 3.07 2.39; Ga 62: -3.73 1.07 -0.53", "nuclei": [{"nucleus": "²H of atom 180", "is": "a hydroxyl's H", "neighbours_(and_how_many_O_each_metal_has)": "nearest O at 1.043 and 1.44 Å; its O has Ga at 1.88 Å (4 O), Ga at 1.89 Å (5 O)", "C_Q_MHz": {"r²SCAN": 0.118, "LAK": 0.113, "HSE06": 0.117}, "η": {"r²SCAN": 0.09, "LAK": 0.1, "HSE06": 0.09}}, {"nucleus": "¹⁷O of atom 144", "is": "a hydroxyl's O", "neighbours_(and_how_many_O_each_metal_has)": "Ga at 1.88 Å (4 O), Ga at 1.89 Å (5 O); H at 1.043 Å", "from_the_defect_Å": 1.04, "in_the_perfect_film": "Ga at 1.82 Å (5 O), Ga at 1.85 Å (5 O)", "moved_from_there_Å": 0.42, "in_the_perfect_film_in_r²SCAN": {"C_Q_MHz": 5.65, "η": 0.47}, "C_Q_MHz": {"r²SCAN": 4.86, "LAK": 4.68, "HSE06": 5.01}, "η": {"r²SCAN": 0.45, "LAK": 0.53, "HSE06": 0.43}}, {"nucleus": "⁷¹Ga of atom 47", "is": "the most changed metal within 4 Å", "neighbours": "O at 1.85, 1.86, 1.89, 1.91 and 2.05 Å; nearest metal Ga at 2.79 Å", "from_the_defect_Å": 2.59, "in_the_perfect_film": "O at 1.82, 1.85, 1.87, 1.91 and 2.13 Å; nearest metal Ga at 2.79 Å", "moved_from_there_Å": 0.07, "in_the_perfect_film_in_r²SCAN": {"C_Q_MHz": -20.2, "η": 0.16}, "C_Q_MHz": {"r²SCAN": -5.1, "LAK": -5.1, "HSE06": -5.3}, "η": {"r²SCAN": 0.44, "LAK": 0.45, "HSE06": 0.47}}], "other_atoms_within_4_Å": {"columns": "the atom (and its neighbours), its distance from the defect in Å, C_Q in MHz in the perfect film in r²SCAN, the same here in r²SCAN, LAK and HSE06, and η here in r²SCAN", "rows": ["O 87 (Ga2, was Ga3) 1.44 4.97 5.36 5.13 5.46 0.98", "Ga 71 (4 O, was 5 O) 2.28 -29.3 17.8 18.0 18.6 0.34", "O 95 (Ga4) 2.67 -2.80 2.23 2.14 2.30 0.73", "Ga 64 (4 O, was 5 O) 2.77 -13.0 11.9 12.0 12.3 0.88", "Ga 36 (5 O) 2.82 18.6 14.9 15.1 15.5 0.68", "Ga 15 (4 O) 2.85 -16.3 -12.0 -12.0 -12.6 0.65", "O 86 (Ga3) 3.17 5.84 5.66 5.24 5.91 0.02", "O 122 (In2Ga) 3.23 3.72 4.53 4.22 4.72 0.91", "O 89 (Ga3) 3.26 6.42 5.98 5.59 6.18 0.05", "O 130 (Ga3) 3.28 2.99 3.77 3.59 3.86 0.84", "O 147 (Ga3) 3.31 6.24 6.36 5.99 6.55 0.13", "O 78 (Ga3) 3.36 -3.33 3.52 3.41 -3.58 0.97", "Ga 35 (4 O) 3.43 -17.1 12.8 12.9 13.6 0.64", "O 176 (InGa2) 3.51 5.92 6.22 5.84 6.43 0.48", "O 100 (Ga4) 3.53 -4.65 -4.60 -4.44 -4.72 0.63", "O 115 (Ga3) 3.62 5.84 5.96 5.61 6.15 0.10", "O 110 (InGa2) 3.66 5.45 5.50 5.08 5.73 0.30", "O 91 (InGa2) 3.67 4.79 -4.79 -4.48 -5.01 0.97", "O 111 (Ga3) 3.71 4.55 4.87 4.56 5.03 0.51", "Ga 53 (5 O, was 4 O) 3.73 -16.9 -15.6 -15.7 -16.1 0.92", "Ga 29 (5 O) 3.77 -23.2 21.3 21.6 -22.0 0.99", "O 141 (In2Ga2) 3.88 2.74 2.63 2.50 2.70 0.74", "O 103 (Ga3) 3.88 5.98 6.00 5.68 6.16 0.47", "Ga 23 (4 O) 3.89 11.3 17.3 17.3 18.1 0.31", "O 155 (InGa2) 3.91 6.31 6.85 6.52 7.00 0.54", "Ga 62 (5 O) 3.92 8.9 11.0 11.1 11.5 0.53"]}, "run_times": ["r²SCAN ground state, with core levels and field gradients, in VASP, 2 runs (180 to 181 atoms): 582 to 736 s each on 16 vCPUs (AMD EPYC).", "LAK ground state, with core levels and field gradients, in VASP (181 atoms): 1,167 s on 16 vCPUs (AMD EPYC).", "HSE06 ground state, with core levels and field gradients, in VASP (181 atoms): 3,139 s on 16 vCPUs (AMD EPYC)."]}